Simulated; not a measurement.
{"formula": "GeO2", "space_group": "P4_2/mnm", "property": "point defect", "of": {"defect": "S on O's site"}, "method": {"name": "r²SCAN supercell at one k-point, searched from several starting structures in PBEsol, relaxed in VASP, given its energies by single points in our DFT code, corrected for its size, and set against HSE06's band edges, with VASP's changes of energy in a larger supercell of 234 atoms", "program": "VASP 6.6.1 for the supercells' structures, with our DFT code for their energies, our DFT code for the band edges and the permittivity, and pydefect 0.10.1 for the correction", "known_error": "This sort of defect wasn't checked systematically, but donors' levels deeper than 0.1 eV were 0.4 eV from measured ones on average, and anion vacancies' 0.6 eV; formation energies were 0.5 eV off for Schottky and Frenkel pairs, nearly all in halides, and a like calculation of neutral oxygen vacancies was 0.8 eV off; those tests had no larger supercell. All those tests but the oxygen vacancies' had VASP's energies for the supercells, and not our DFT code's. The cells weren't relaxed again in our DFT code, which would usually change the energies only slightly. A capture's relaxation and emission peak are more sensitive to that."}, "notes": ["Charges from +2 to −2 were calculated, in a supercell of 96 atoms whose images lie 10.5 Å apart. There, at one mean-value k-point, away from Γ, VASP relaxed 18 defect structures with PBEsol, and then, with r²SCAN, the best at each charge that the defect held. A relaxation stops, often at its first step in the second functional, once it is predicted to gain under 4 meV more in the first or 8 meV in the second, and that gain is counted. One that runs out of steps may have up to 50 meV left. The size correction (after Kumagai and Oba) uses a static permittivity of 10.4 to 14.1 by axis.", "O₂ is taken as no richer than at 1000 K and 1 bar, and all else is at 0 K.", "The remaining notes are on the crystal's structure and ground state.", "The gap in r²SCAN is typically 20 to 30% too narrow, by our tests."], "caution": "Some of these results are doubtful; see the notes after them.", "values": {"host_band_gap_eV": 3.73, "stable_charges": [2, 1, 0], "transition_levels": [{"charges": "+2/+1", "above_valence_band_eV": 0.73, "below_conduction_band_eV": 3.01}, {"charges": "+1/0", "above_valence_band_eV": 1.48, "below_conduction_band_eV": 2.25}], "formation_energy_with_fermi_level_at_valence_band_top_eV": {"+2": 1.42, "+1": 2.15, "0": 3.63}, "formation_energy_with_fermi_level_in_mid_gap_eV": 3.63, "growth_for_these_energies": {"favours_the_defect": "most", "chemical_potentials_from_elements_at_0_K_eV": {"S": 0.0, "O": -2.12}, "in_equilibrium_with": ["solid GeS₂ from the Materials Project"]}, "unpaired_electrons": {"+2": 0, "+1": 1, "0": 0}, "capture_of_a_carrier": {"charge_before": 1, "captures": "electron", "zero_phonon_line_eV": 2.25, "relaxation_energy_eV": null, "mean_phonon_energy_meV": null, "huang_rhys_factor": null, "classical_barrier_to_nonradiative_capture_eV": null, "emission_peak_if_radiative_eV": null, "emission_width_at_300_K_eV": null}}, "structure": {"cell": {"a": 4.411, "c": 2.87}, "sites": [["Ge", "2a", 0, 0, 0], ["O", "4f", 0.306, 0.306, 0]], "relaxed_in": "r²SCAN", "starting_structure": "a measured one from the Crystallography Open Database"}, "ground_state": {"method": "r²SCAN", "program": "our DFT code", "energy_above_hull_meV_per_atom": 0, "magnetic_order": "none"}, "notes_on_the_results": {"notes": ["Aligned by the mean electrostatic potential, HSE06's valence-band top lies 0.93 eV below r²SCAN's, and its conduction-band bottom 0.32 eV above r²SCAN's, whose gap is 2.48 eV with the supercell's settings. Unless it is said below, a deep level stays put while those edges move, so its depth changes by that edge's shift.", "The formation energies and levels are from single points in our DFT code with r²SCAN, at the same k-point, on the structures that VASP relaxed: the perfect cell's and the defect's at charges of +2, +1 and 0. The elements' energies are our DFT code's too, as the chemical potentials are. The structures, the spins, the orbitals that decide which states count, the changes in the larger supercell and the relaxation that follows a capture are VASP's. So are r²SCAN's own gap and band edges above.", "With r²SCAN, VASP also relaxed the states that are stable or nearly so in a larger supercell, of 234 atoms whose images lie 13.5 Å apart, and corrected them likewise. That changed their energies by −0.10 eV at +2, −0.06 eV at +1 and −0.11 eV at 0. The results include those changes, while the structures, the relaxation that follows a capture and any other state's energy are the first cell's. Counting from the valence-band top, the first cell alone gave (+2/+1) at 0.69 eV; (+1/0) at 1.53 eV. A still larger cell might move the formation energy by up to as much again, either way.", "At a charge of 0, it has 3 Ge at 2.11 Å, where O had 3 Ge at 1.88 to 1.91 Å. At a charge of +1, with one unpaired electron and 60% of the atoms' spin on one S, it has 3 Ge at 2.17 Å and 1 O at 2.59 Å, where O had 3 Ge at 1.88 to 1.91 Å and 1 O at 2.42 Å. At a charge of +2, it has 1 O at 1.70 Å, where O had 3 Ge at 1.88 to 1.91 Å, and lies 0.6 Å off the site.", "At a charge of +1 the defect can capture an electron from the conduction-band bottom, which frees 2.25 eV. The energy that the atoms then give to phonons is too sensitive to the small forces that were left on the initial structure, so it isn't given, and nor is what follows from it. Any error in HSE06's gap passes into these energies.", "The level (+2/+1) lies inside r²SCAN's own valence band, and would leave the gap if it moved with that edge to HSE06's. An electron that might trap itself beside it wasn't sought. Only the nearest neighbours are listed, so longer bonds may be left out. HSE06 often makes so wide a gap too narrow, by a few tenths of an eV or, in the widest, by over 2 eV, so levels may lie further from one edge or both than is given, and one just inside the true gap may be missed. The edges' error also passes into the formation energies of charged states, and of those with a shallow or localised carrier."]}, "run_times": {"this_property": ["Our DFT code, r²SCAN single point, 5 runs: from 4 s (6 atoms, 160 k-points) to 1.8 min (96 atoms, 1 k-point, spin-polarised, charged cell) on 4 vCPUs, summing to 4.7 min.", "Our DFT code, HSE06 single point (6 atoms, 200 k-points): 10 s on 16 vCPUs (AMD EPYC).", "Our DFT code, r²SCAN single point with band energies (6 atoms, 490 k-points, bands at 4 k-points): 6 s on 4 vCPUs (AMD EPYC).", "Our DFT code, r²SCAN DFPT Γ-point phonons, permittivity and Born charges with their ground state (6 atoms, 250 k-points, 250-point k-mesh for the density and further k-points of its own for the field's response): 24 s on 4 vCPUs (AMD EPYC).", "pydefect, finite-size charge corrections, 22 runs: 2 to 3 s each on 4 vCPUs (AMD EPYC), summing to 55 s.", "Its runs, timed or not, include those on the perfect crystal, and any on an element, but not those behind its hull of competing phases."]}}